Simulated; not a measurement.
{"property": "XPS core-level shifts at a defect", "host": "zinc-blende GaAs", "formula": "GaAs", "space_group": "F-43m", "defect": "N on a site of As next to Sn on a site of Ga", "symbol": "N_As–Sn_Ga(-1)", "charge": -1, "series": ["Core-level shifts of N in zinc-blende GaAs", "Core-level shifts of Sn in zinc-blende GaAs", "Core-level shifts of the host's atoms around a guest on a site of As next to Sn on a site of Ga in zinc-blende GaAs"], "method": "Every value is calculated by DFT, and not measured, in the plane-wave PAW program VASP 6.6.1. The cell has 216 sites, on a lattice from r²SCAN in our DFT code, with one mean-value k-point, a cutoff of 410 eV, a finer grid for the density than usual and the PAW files As_GW, Ga_GW, N and Sn_d. The Ga that gets a hole has Ga_d_GW instead, whose d shell is in the valence, both with the hole and without, but not in the relaxation or the table of atoms. The start is the lowest state of this charge in an earlier search of many sites, shapes and spins, in r²SCAN and HSE06. Its relaxation is in the meta-GGA r²SCAN, as a closed shell. That state's bonds, charges and core levels are used to choose at most three atoms, within 5.5 Å of the defect. On that structure, r²SCAN, the screened hybrid HSE06 and the GGA PBEsol give each one's binding energy as the difference of two total energies (ΔSCF), without and with a whole core hole. Its electron leaves the cell, the valence electrons relax, and the atoms and the other core electrons are held. The hole has no spin, and there is no spin–orbit coupling. Such an energy holds a constant of the PAW file, so only its shift is given, from a reference in the same supercell. Our own code aligns each cell with the perfect one by its far atoms' core levels, and takes out the potential of a charged defect's images, as Kumagai and Oba's point charges (Phys. Rev. B 89, 195205) in the crystal's calculated static permittivity. Bader charges are from critic2, with the smooth valence density summed in the whole density's basins, so they can differ from all-electron ones. The warm-ups start from neutral atoms' density, which in a charged cell draws a harmless warning from VASP's mixer (BRMIX).", "definitions": "A positive shift is to a higher binding energy. It's that between two peaks of one sample, with one Fermi level, in the limit of few defects. A defect that moves the Fermi level also moves all the peaks together, which isn't counted. A charged defect's own potential is counted, with no screening by free carriers or by a nearby defect of the other sign. The initial-state part is from the Kohn–Sham core level in the ground state, and the screening part is the rest, which is negative where the electrons screen the hole better than at the reference. The final state is the one that an SCF with a closed shell reached, and there are no satellites, widths or intensities. Few atoms lie beside a dilute defect, so a shift doesn't show that its peak could be seen. A small v is a vacancy.", "lab_check": "This method missed its lab check, whose mark was a mean miss of 25%. On 36 shifts of a host's atom with one or two known bonds changed, r²SCAN's mean miss was 0.63 eV, or 56% of the measured shifts' mean size (59% in HSE06 and 52% in PBEsol). Of the 34 that were measured at 0.3 eV or more, it gave 33 the right sign and 1 almost no shift, but it gave the smaller shift of Si–H in silicon the wrong sign. All are lines of O, C, Si, Ge or As, so no metal's line was checked, and none was measured at a lone defect in a bulk crystal. They are of the same bond at a surface, at an interface or in a film, where its strain, screening and charge differ. Our shift was too large in 13 of the 14 where our defect was charged (mostly O–H), and too small in 15 of the 22 where it was neutral. On 6 shifts between two forms of a guest, mostly in heavily doped or implanted samples, r²SCAN's mean miss was 2.55 eV (89%), with every sign right. Most of that miss is from two shifts in SiO₂ between forms of opposite charge, which it made about 2.5 times too large.", "known_error": "In our tests in r²SCAN, a cell about twice as large moved 35 shifts at 16 charged defects by a mean 0.02 eV (1.5% of their mean size) and at most 0.08, and 12 shifts at 6 neutral ones by a mean 0.04 eV (6%) and at most 0.15, at a deep defect in silicon. A cutoff of 600 eV with harder PAW files for the light elements moved 20 shifts by a mean 0.01 eV (0.7%). Like atoms' core levels in the perfect cells differ by up to 0.04 eV, and mostly by under 0.01, so a shift of under 0.1 eV means little. Searching 61 defects again, with three times the random moves, found a lower state at 7 of their 183 stable charges (4%).", "notes": ["With one k-point, atoms that should be alike beside a deep defect in silicon can differ in their places and shifts, and the most shifted of them is the one given. This host's narrow gap probably gives it the same error."], "lines": [{"line": "N 1s", "atom": "N1", "which": "the defect's own N", "neighbours_in_r²SCAN": "3 Ga at 1.93 to 1.94 Å", "Bader_charge_in_r²SCAN_e": -1.37, "against": "the line of N_As(0) in the same crystal", "note": "With the hole the far atoms feel only part of the charge that they do of a hole in the perfect crystal (74% in PBEsol). So some charge may have fallen towards that hole, or another final state may lie close by, and this shift is less sure.", "shift_eV": {"r²SCAN": -1.68, "HSE06": -1.75, "PBEsol": -1.51}, "agreement_between_methods": "The three methods agree on the sign. They span 0.24 eV, or 15% of their mean size.", "parts_in_r²SCAN_eV": {"initial_state": -1.74, "screening": 0.06}, "alignment_and_images_included_in_r²SCAN_eV": -0.13, "reference_sites_in_r²SCAN": [{"neighbours": "4 Ga at 2.07 Å", "Bader_charge_e": -1.34}]}, {"line": "Sn 3d", "atom": "Sn2", "which": "the defect's own Sn", "neighbours_in_r²SCAN": "3 As at 2.70 to 2.71 Å and 1 N at 2.80 Å", "Bader_charge_in_r²SCAN_e": 0.67, "against": "the line of Sn_Ga(+1) in the same crystal", "shift_eV": {"r²SCAN": -1.53, "HSE06": -1.52, "PBEsol": -1.36}, "agreement_between_methods": "The three methods agree on the sign. They span 0.17 eV, or 12% of their mean size.", "parts_in_r²SCAN_eV": {"initial_state": -1.55, "screening": 0.02}, "alignment_and_images_included_in_r²SCAN_eV": -0.37, "reference_sites_in_r²SCAN": [{"neighbours": "4 As at 2.60 Å", "Bader_charge_e": 0.81}]}, {"line": "Ga 2p", "atom": "Ga3", "which": "the Ga whose bonds the defect changes most, or one of several such, which is on or near a site of its own, 1.9 Å from the nearest part of the defect", "neighbours_in_r²SCAN": "1 N at 1.93 Å and 3 As at 2.45 to 2.55 Å", "Bader_charge_in_r²SCAN_e": 0.92, "against": "the line of Ga in the perfect crystal", "shift_eV": {"r²SCAN": -0.26, "HSE06": -0.26, "PBEsol": -0.24}, "agreement_between_methods": "The three methods agree on the sign. They span 0.02 eV, or 8% of their mean size.", "parts_in_r²SCAN_eV": {"initial_state": -0.38, "screening": 0.12}, "alignment_and_images_included_in_r²SCAN_eV": -0.16, "reference_sites_in_r²SCAN": [{"neighbours": "4 As at 2.45 Å", "Bader_charge_e": 0.67}]}], "structure_in_r²SCAN": {"shape": "One N lies 0.73 Å from a 4-fold site of As, with 3 Ga at 1.93 to 1.94 Å. One Sn lies 0.39 Å from a 4-fold site of Ga, with 3 As at 2.70 to 2.71 Å and 1 N at 2.80 Å. Those two atoms are 2.80 Å apart.", "largest_force_eV_per_Å": 0.03, "triplet_above_the_closed_shell_at_this_structure_and_k_point_eV": 0.89, "nearest_and_most_shifted_atoms": {"columns": "atom, x, y and z (Å from the defect's middle), Bader charge (e), and initial-state shift (eV; As 3d, Ga 2p, N 1s and Sn 3d) from its own site in the perfect crystal, or for one of the defect's own atoms from its reference. The initial-state shifts of Ga are rough here, with the d shell frozen, which has moved them by up to 0.6 eV, or more than their size", "rows": ["N1 0.799 -0.799 -0.828 -1.37 -1.74", "Sn2 -0.798 0.799 0.829 +0.67 -1.55", "Ga3 -0.669 -1.695 -1.715 +0.92 -0.32", "Ga4 1.695 0.669 -1.714 +0.92 -0.32", "Ga5 1.687 -1.687 0.653 +0.92 -0.28", "As6 0.357 2.546 2.526 -0.71 -0.38", "As7 -2.545 -0.356 2.526 -0.71 -0.38", "As8 -2.517 2.518 -0.366 -0.71 -0.36", "As9 0.420 -3.249 -3.263 -0.67 -0.29", "As10 3.249 -0.419 -3.263 -0.67 -0.29", "As11 3.244 -3.243 -0.429 -0.67 -0.29", "As12 -2.341 -0.394 -3.123 -0.68 -0.20", "As13 0.395 2.341 -3.122 -0.68 -0.20", "As14 -2.339 -3.101 -0.403 -0.68 -0.19", "As15 3.102 2.339 -0.403 -0.68 -0.19", "As16 0.387 -3.101 2.323 -0.68 -0.19", "Ga17 -1.064 3.923 3.913 +0.66 -0.30", "Ga18 -3.922 1.064 3.913 +0.66 -0.30"]}, "references": {"N_As(0)": "One N lies on a 4-fold site of As, with 4 Ga at 2.07 Å.", "Sn_Ga(+1)": "One Sn lies on a 4-fold site of Ga, with 4 As at 2.60 Å."}, "primitive_cell_Å": ["2.8340 -2.8341 0.0000", "-2.8340 0.0000 -2.8340", "2.8340 2.8341 0.0000"], "supercell_matrix": [[3, 6, 3], [3, 0, 3], [3, 0, -3]], "nearest_image_Å": 17}, "run_times": ["r²SCAN relaxation in VASP, with core levels and a triplet's single point, 3 runs (216 atoms): 1,182 to 3,760 s each on 16 vCPUs (AMD EPYC).", "r²SCAN relaxation of the perfect cell in VASP, with core levels (216 atoms): 655 s on 16 vCPUs (AMD EPYC).", "r²SCAN single point in VASP, and its Bader charges in critic2, 4 runs (216 atoms): 976 to 1,237 s each on 16 vCPUs (AMD EPYC, Intel Xeon).", "r²SCAN single points without a core hole and with each, in VASP, from a semilocal warm-up, 6 runs (216 atoms): 730 to 1,481 s each on 16 vCPUs (AMD EPYC, Intel Xeon).", "HSE06 single point without a core hole, in VASP, from a semilocal warm-up, 6 runs (216 atoms): 1,531 to 4,238 s each on 16 vCPUs (AMD EPYC, Intel Xeon).", "HSE06 single point with a core hole, in VASP, from a semilocal warm-up, 7 runs (216 atoms): 1,613 to 3,195 s each on 16 vCPUs (AMD EPYC, Intel Xeon).", "PBEsol single points without a core hole and with each, in VASP, from a semilocal warm-up, 6 runs (216 atoms): 412 to 691 s each on 16 vCPUs (AMD EPYC, Intel Xeon).", "PBEsol single point without a core hole, in VASP, from a semilocal warm-up (216 atoms): 140 s on 16 vCPUs (Intel Xeon)."]}